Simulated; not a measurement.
{"material": "amorphous SiO₂/largely crystalline HfO₂ with an oxide layer of 75% Al and 25% Eu", "family": "dipole layers between amorphous silica and largely crystalline hafnia", "design": {"dopant": "Eu", "codopant": "Al", "share": 75}, "added_cations_1e14_per_cm2": {"Al": 5.44, "Eu": 1.81}, "method": "Learned potentials made this structure. NEP89 quenched the two films, and PET-MAD relaxed them, and then, with every mass set to 25 u, melted the middle of the stack at 5000 K, held it at 3200 K for 4.5 ps, cooled it to 1400 K in 9 ps and then to 100 K, and relaxed it. r²SCAN in VASP at 420 eV (PAW, Γ point, dipole correction) then relaxed it for up to 12 steps, towards 0.12 eV/Å. Atoms tagged 0 stayed where the potentials put them, and those tagged 2 moved as one body. A threshold shift is the vacuum step of a blank, which is the same stack with a layer of HfO₂, less this stack's. The learned potential is poor for open 4f shells, so it melted Y in place of Eu, and only the DFT relaxation tells the two apart. There Eu is trivalent, with its 4f electrons held in the core, so their levels are left out of the gap. Our DFT code has no PAW file of Eu, Gd or Yb with 4f in the core, so VASP calculated these cells. The undoped ones are our DFT code's.", "check_against_measurements": "This method missed its check: for six elements, differences between mean shifts were 0.32 V off, where 0.25 was allowed and predicting no change gives 0.44. That supports a large change's direction, and not its size. The other quantities are unchecked. Measured with Al alone, in other stacks: +40 mV for each 10¹⁴/cm² (Suarez-Segovia et al., IEEE Electron Device Letters), and +0.12 V for 0.56 nm of its oxide (Zheng et al., IEEE Transactions on Electron Devices, 2022). No measured shift was compared for Eu.", "limits": "There is no silicon channel, gate metal or fixed charge, and the layer was put at the interface by hand. The potentials have no explicit long-range electrostatics. PET-MAD's energies favour large dipoles more than r²SCAN's do, so it probably exaggerates differences between layers. The slab's free faces can set its gap. The melt's height is fixed by an assumed volume for each oxide, which the added thickness mostly repeats.", "note": "This is one small glass. Its step scatters from glass to glass by 0.6 to 1.2 V, depending on the layer, so only the mean of many is a prediction. A state's shares are of its weight inside VASP's PAW spheres, and another division would give other shares.", "zero_of_the_shifts": "The blank only adds HfO₂ to HfO₂, which should shift nothing, yet its vacuum step lies 0.26 ± 0.05 V from that of the stack with no layer, for an unknown cause. So the zero of these shifts is unsure by about that much, and those from the blank were mostly more negative than the measured ones.", "threshold_shift_of_all_cells_V": {"mean": 0.061, "standard_error": 0.088, "cells": 125, "mean_from_the_stack_with_no_layer": 0.329}, "r2SCAN": {"vacuum_step_hafnia_less_silica_eV": -1.881, "slab_gap_eV": 3.935, "highest_filled_state_shares": {"Si": 0.0, "O": 0.96, "Hf": 0.02, "Al": 0.01, "Eu": 0.01}, "lowest_empty_state_shares": {"Si": 0.0, "O": 0.16, "Hf": 0.84, "Al": 0.0, "Eu": 0.0}, "threshold_shift_V": -0.424, "largest_force_left_eV_per_angstrom": 0.074, "dopants": {"Al": {"effective_coordination_number": 3.85, "oxygen_bond_angstrom": 1.764, "share_of_its_oxygens_on_Si": 0.4, "share_of_its_oxygens_on_Hf": 0.5}, "Eu": {"effective_coordination_number": 6.61, "oxygen_bond_angstrom": 2.378, "share_of_its_oxygens_on_Si": 0.5, "share_of_its_oxygens_on_Hf": 0.58}}, "Si_O_Si_bridges": 42, "oxygens_on_one_Si": 11, "O_O_bonds": 0}, "structure_from_the_learned_potentials": {"cell_angstrom": [10.5, 10.5, 29.0], "elements": "Si O Si Si Si O O Si O O Si O O O O O Si O Si O O O O Si O Si Si O O O O Si O O O Si Si Si O O O Si Si Si Si O Si O O O O O O Si O O Si O O O O O O O O O Si O O Si O O Hf Hf O O O O Hf O Hf O O O O O O O Hf O O O O Hf Hf O O O Hf Hf O O Hf Hf O O O Hf O O O O O O O Hf Hf O Hf O O O O O O O O Hf O Hf O Hf Hf O O Hf O Hf O Hf O Hf Hf O Al O Eu Al O Al O Al Eu O O O O O O O O Al Al O", "tags": "00010100000110000111010101100011010000111011011010101100001101001110101121222121112211121121222212212221221122112221221111221112121121122122111111111111111111111111", "positions_angstrom": [[4.517, 4.554, 6.353], [3.075, 4.313, 7.047], [4.161, 9.939, 6.37], [7.481, 8.084, 12.475], [8.043, 7.101, 6.436], [4.186, 0.607, 10.415], [4.951, 3.144, 5.697], [3.866, 0.668, 8.851], [1.1, 3.578, 8.713], [8.564, 9.489, 8.802], [5.426, 1.963, 6.714], [9.0, 0.056, 11.4], [3.316, 3.246, 13.365], [9.339, 2.092, 8.442], [1.422, 2.11, 6.606], [8.844, 5.83, 5.84], [1.598, 0.598, 7.187], [3.777, 7.124, 11.493], [4.279, 0.984, 11.971], [8.994, 7.611, 12.912], [9.036, 8.365, 6.498], [4.98, 4.78, 11.781], [6.899, 2.22, 7.279], [8.69, 0.204, 13.007], [2.257, 0.732, 8.665], [5.222, 6.336, 11.34], [8.863, 9.261, 10.377], [7.51, 6.721, 7.934], [4.508, 1.939, 8.068], [8.569, 0.456, 6.545], [1.202, 6.84, 12.339], [10.165, 7.107, 11.841], [5.689, 4.797, 7.46], [1.65, 4.47, 14.938], [2.621, 10.382, 6.151], [6.006, 6.187, 8.232], [9.541, 4.578, 6.555], [8.461, 1.982, 7.06], [0.374, 10.181, 16.468], [5.742, 6.244, 9.822], [10.138, 8.261, 10.668], [9.264, 9.726, 7.334], [4.418, 4.43, 13.259], [2.593, 3.158, 14.863], [1.624, 3.633, 7.16], [3.24, 0.339, 12.904], [0.028, 4.437, 14.888], [5.227, 0.574, 5.899], [3.602, 5.812, 13.654], [0.638, 4.596, 6.296], [9.568, 5.709, 11.342], [5.017, 7.252, 7.512], [10.086, 4.022, 13.355], [2.775, 6.977, 12.794], [9.304, 4.631, 8.189], [4.519, 5.859, 5.362], [5.155, 7.275, 5.885], [0.322, 10.137, 7.379], [7.524, 8.524, 10.911], [10.144, 3.342, 16.049], [6.736, 7.377, 5.501], [9.956, 10.499, 13.958], [4.384, 8.617, 5.464], [4.37, 9.854, 8.01], [6.269, 7.014, 12.429], [9.86, 3.339, 10.67], [9.289, 4.214, 11.937], [8.979, 3.137, 6.038], [3.823, 3.358, 15.99], [10.008, 3.449, 9.074], [5.6, 1.798, 12.158], [7.751, 3.874, 12.155], [3.68, 2.898, 22.118], [1.895, 6.48, 19.441], [8.923, 1.487, 21.632], [3.682, 1.525, 23.592], [1.933, 4.015, 21.815], [8.916, 10.277, 18.147], [0.181, 2.901, 22.113], [7.148, 2.595, 19.901], [5.321, 1.152, 19.437], [3.908, 6.971, 16.385], [5.428, 1.487, 21.631], [3.678, 6.785, 23.563], [1.88, 5.056, 17.9], [0.067, 7.84, 19.941], [7.525, 10.028, 16.172], [1.935, 9.272, 21.804], [5.458, 6.396, 19.562], [5.298, 2.51, 17.949], [7.18, 4.346, 23.636], [0.127, 5.321, 19.63], [3.677, 4.343, 23.638], [0.184, 8.155, 22.084], [5.428, 5.493, 23.201], [8.929, 4.012, 21.821], [8.86, 5.066, 17.796], [3.686, 9.581, 23.622], [8.933, 0.231, 23.209], [0.112, 9.104, 18.085], [5.428, 4.013, 21.826], [0.182, 4.346, 23.63], [7.183, 8.152, 22.088], [3.586, 3.861, 18.154], [0.18, 6.785, 23.555], [5.426, 6.74, 21.61], [3.677, 2.614, 19.948], [8.911, 6.471, 19.51], [5.438, 9.27, 21.806], [1.933, 6.745, 21.605], [5.415, 10.206, 17.939], [5.435, 5.069, 17.74], [7.178, 1.527, 23.593], [0.185, 9.583, 23.622], [0.182, 1.526, 23.583], [8.916, 1.174, 19.6], [3.684, 8.153, 22.085], [7.178, 6.786, 23.564], [7.184, 3.718, 18.137], [3.775, 7.834, 19.879], [8.983, 2.437, 18.068], [0.383, 0.069, 19.508], [8.924, 6.742, 21.606], [7.187, 9.582, 23.627], [7.172, 5.308, 19.67], [3.697, 5.312, 19.631], [3.407, 0.052, 19.251], [1.932, 5.493, 23.194], [7.121, 6.367, 15.918], [7.178, 2.899, 22.119], [0.158, 2.64, 19.975], [7.173, 9.255, 18.133], [8.93, 5.493, 23.196], [1.864, 8.024, 18.104], [7.093, 0.108, 19.721], [5.435, 0.231, 23.21], [1.936, 1.489, 21.63], [0.181, 3.825, 18.147], [8.933, 9.27, 21.804], [1.936, 0.231, 23.208], [3.156, 9.529, 16.169], [1.913, 1.349, 19.574], [3.796, 8.892, 17.978], [7.296, 7.898, 19.907], [3.838, 8.221, 15.179], [1.886, 2.557, 17.991], [1.672, 10.297, 14.594], [5.514, 2.614, 15.724], [2.707, 8.212, 13.833], [6.794, 2.74, 13.043], [5.469, 8.554, 14.843], [8.73, 6.294, 16.445], [9.101, 1.175, 16.013], [5.52, 1.086, 14.931], [7.161, 2.969, 16.275], [5.675, 7.7, 17.963], [9.958, 5.883, 15.316], [8.01, 1.551, 13.612], [9.026, 7.654, 17.69], [7.391, 9.565, 13.311], [1.804, 1.812, 15.012], [6.298, 10.045, 14.924], [5.571, 6.497, 16.584], [5.696, 3.789, 14.11]]}, "structure_after_r2SCAN": {"cell_angstrom": [10.5, 10.5, 29.0], "elements": "Si O Si Si Si O O Si O O Si O O O O O Si O Si O O O O Si O Si Si O O O O Si O O O Si Si Si O O O Si Si Si Si O Si O O O O O O Si O O Si O O O O O O O O O Si O O Si O O Hf Hf O O O O Hf O Hf O O O O O O O Hf O O O O Hf Hf O O O Hf Hf O O Hf Hf O O O Hf O O O O O O O Hf Hf O Hf O O O O O O O O Hf O Hf O Hf Hf O O Hf O Hf O Hf O Hf Hf O Al O Eu Al O Al O Al Eu O O O O O O O O Al Al O", "tags": "00010100000110000111010101100011010000111011011010101100001101001110101121222121112211121121222212212221221122112221221111221112121121122122111111111111111111111111", "positions_angstrom": [[4.517, 4.554, 6.353], [3.075, 4.313, 7.047], [4.161, 9.939, 6.37], [7.336, 7.966, 12.402], [8.043, 7.101, 6.436], [4.152, 0.55, 10.406], [4.951, 3.144, 5.697], [3.866, 0.668, 8.851], [1.1, 3.578, 8.713], [8.564, 9.489, 8.802], [5.426, 1.963, 6.714], [8.845, -0.012, 11.349], [3.16, 3.087, 13.209], [9.339, 2.092, 8.442], [1.422, 2.11, 6.606], [8.844, 5.83, 5.84], [1.598, 0.598, 7.187], [3.629, 6.966, 11.386], [4.195, 0.878, 11.967], [8.851, 7.515, 12.868], [9.036, 8.365, 6.498], [4.863, 4.647, 11.682], [6.899, 2.22, 7.279], [8.501, 0.087, 12.938], [2.257, 0.732, 8.665], [5.096, 6.214, 11.279], [8.77, 9.179, 10.354], [7.51, 6.721, 7.934], [4.508, 1.939, 8.068], [8.569, 0.456, 6.545], [1.03, 6.606, 12.208], [9.998, 6.982, 11.777], [5.689, 4.797, 7.46], [1.489, 4.352, 14.772], [2.621, 10.382, 6.151], [6.006, 6.187, 8.232], [9.541, 4.578, 6.555], [8.461, 1.982, 7.06], [0.219, 10.011, 16.386], [5.701, 6.189, 9.802], [10.042, 8.182, 10.658], [9.264, 9.726, 7.334], [4.271, 4.274, 13.14], [2.389, 3.01, 14.687], [1.624, 3.633, 7.16], [3.15, 0.17, 12.848], [-0.13, 4.345, 14.791], [5.227, 0.574, 5.899], [3.438, 5.642, 13.527], [0.638, 4.596, 6.296], [9.299, 5.638, 11.262], [5.017, 7.252, 7.512], [9.889, 3.944, 13.284], [2.598, 6.786, 12.656], [9.304, 4.631, 8.189], [4.519, 5.859, 5.362], [5.155, 7.275, 5.885], [0.322, 10.137, 7.379], [7.43, 8.407, 10.838], [9.987, 3.248, 15.948], [6.736, 7.377, 5.501], [9.749, 10.304, 13.885], [4.384, 8.617, 5.464], [4.37, 9.854, 8.01], [6.132, 6.896, 12.365], [9.831, 3.304, 10.658], [9.115, 4.132, 11.866], [8.979, 3.137, 6.038], [3.591, 3.169, 15.843], [10.008, 3.449, 9.074], [5.511, 1.684, 12.168], [7.593, 3.725, 12.059], [3.445, 2.629, 21.909], [1.669, 6.257, 19.25], [8.688, 1.218, 21.423], [3.447, 1.257, 23.383], [1.698, 3.747, 21.606], [8.699, 10.057, 17.986], [-0.054, 2.633, 21.904], [6.891, 2.366, 19.707], [5.097, 0.925, 19.232], [3.71, 6.763, 16.203], [5.193, 1.219, 21.423], [3.443, 6.517, 23.354], [1.659, 4.848, 17.732], [-0.176, 7.612, 19.755], [7.292, 9.791, 16.034], [1.7, 9.004, 21.595], [5.226, 6.163, 19.371], [5.067, 2.273, 17.717], [6.945, 4.078, 23.427], [-0.106, 5.112, 19.443], [3.442, 4.075, 23.429], [-0.052, 7.887, 21.875], [5.193, 5.225, 22.992], [8.694, 3.744, 21.612], [8.618, 4.881, 17.634], [3.451, 9.313, 23.413], [8.698, -0.037, 23.0], [-0.115, 8.889, 17.936], [5.193, 3.745, 21.617], [-0.053, 4.077, 23.422], [6.948, 7.884, 21.879], [3.341, 3.635, 17.984], [-0.056, 6.517, 23.347], [5.191, 6.472, 21.401], [3.455, 2.375, 19.746], [8.672, 6.258, 19.327], [5.202, 9.002, 21.598], [1.698, 6.477, 21.396], [5.188, 9.971, 17.784], [5.216, 4.842, 17.57], [6.942, 1.259, 23.384], [-0.05, 9.315, 23.413], [-0.053, 1.258, 23.374], [8.696, 0.948, 19.411], [3.449, 7.885, 21.876], [6.942, 6.518, 23.355], [6.985, 3.522, 17.981], [3.556, 7.589, 19.691], [8.767, 2.26, 17.928], [0.156, -0.148, 19.343], [8.689, 6.474, 21.397], [6.952, 9.314, 23.418], [6.94, 5.088, 19.495], [3.469, 5.085, 19.439], [3.172, -0.17, 19.055], [1.697, 5.225, 22.985], [6.9, 6.176, 15.73], [6.943, 2.631, 21.91], [-0.057, 2.404, 19.796], [6.952, 9.043, 17.958], [8.695, 5.225, 22.988], [1.643, 7.822, 17.958], [6.869, -0.097, 19.518], [5.2, -0.037, 23.002], [1.701, 1.221, 21.421], [-0.035, 3.626, 17.999], [8.698, 9.002, 21.596], [1.701, -0.037, 22.999], [2.972, 9.31, 16.031], [1.685, 1.116, 19.379], [3.58, 8.67, 17.815], [7.067, 7.668, 19.728], [3.639, 8.019, 15.011], [1.655, 2.356, 17.823], [1.485, 10.113, 14.441], [5.286, 2.411, 15.694], [2.497, 8.021, 13.685], [6.672, 2.65, 13.04], [5.238, 8.398, 14.614], [8.496, 6.12, 16.289], [8.92, 0.998, 15.866], [5.333, 0.92, 14.849], [6.964, 2.815, 16.125], [5.468, 7.473, 17.789], [9.806, 5.789, 15.229], [7.878, 1.443, 13.581], [8.787, 7.459, 17.529], [7.204, 9.462, 13.208], [1.537, 1.7, 14.812], [6.072, 9.867, 14.787], [5.357, 6.261, 16.419], [5.515, 3.663, 14.043]]}, "run_times": ["melt and quench of 2 cells with the learned potential PET-MAD, 64 runs (164 atoms): 3,118 to 6,490 s each on 4 vCPUs (AMD EPYC).", "r²SCAN relaxation in VASP, 128 runs (164 atoms): 824 to 10,440 s each on 16 vCPUs (AMD EPYC, Intel Xeon).", "HSE06 single point in VASP, 4 runs (164 atoms): 1,146 to 2,116 s each on 16 vCPUs (AMD EPYC)."]}